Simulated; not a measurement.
{"formula": "GeSeF", "space_group": "C2/m", "property": "spin–orbit splittings at the band edges", "method": {"name": "r²SCAN with spin–orbit coupling", "program": "dft", "known_error": "In our tests on 11 semiconductors with no atom heavier than tellurium, r²SCAN's split-off energies were typically 5% under the measured ones (in Carrier and Wei, arXiv:cond-mat/0403409), while its gaps are usually too narrow, and its spin splittings have had only one test against measurement (Sakano et al., arXiv:1205.3005)."}, "notes": ["The bands, and so the gap, were made self-consistent with spin–orbit coupling, with no atom moved.", "The crystal has an inversion, which with time reversal keeps every level twofold, so no band's spins are split.", "Coordinates of k are in the reciprocal axes of the conventional cell.", "The remaining notes are on the crystal's structure and ground state.", "The gap in r²SCAN+rVV10 is typically 20 to 30% too narrow, by our tests."], "values": {"r²SCAN_gap_without_the_coupling_eV": 1.81, "r²SCAN_gap_with_the_coupling_eV": 1.81, "valence_top_at": "zone-boundary point k = (1, 0, −0.5)", "conduction_bottom_at": "near k = (0, 0.5, 0.5)", "valence_spin_splitting_meV": 0, "valence_spin_splitting_coefficient_α_eV_Å": 0, "conduction_spin_splitting_meV": 0, "conduction_spin_splitting_coefficient_α_eV_Å": 0}, "structure": {"cell": {"a": 14.712, "b": 3.599, "c": 5.435, "beta": 107.79}, "sites": [["Ge", "4i", 0.0827, 0, 0.4967], ["Se", "4i", 0.3698, 0, 0.7125], ["F", "4i", 0.1483, 0, 0.8248]], "relaxed_in": "r²SCAN+rVV10", "starting_structure": "a calculated one from the Alexandria database"}, "ground_state": {"method": "r²SCAN+rVV10", "program": "dft", "energy_above_hull_meV_per_atom": 88, "magnetic_order": "none"}, "notes_on_the_results": {"notes": ["Without the coupling, neither edge is a threefold level that lies clear of the other bands, so no split-off energy is given."]}, "run_times": {"this_property": ["r²SCAN single point, 2 runs (6 atoms): 11 s (80 k-points) and 19 s (288 k-points) on 4 vCPUs (AMD EPYC).", "r²SCAN single point with band energies, 3 runs (6 atoms, 80 k-points): from 7 s (bands at 15 k-points) to 14 s (bands at 147 k-points) on 4 vCPUs (AMD EPYC), summing to 30 s.", "r²SCAN+SOC single point with band energies (6 atoms, 80 k-points, with a search for the band edges over many further k-points): 8 s on 16 vCPUs (AMD EPYC).", "Together these used 6.1 vCPU-minutes."]}}